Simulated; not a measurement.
{"formula": "C7H6Cl3NO3", "space_group": "P2_12_12_1", "property": "electric field gradients and quadrupole couplings", "method": {"name": "r²SCAN+rVV10", "program": "dft", "known_error": "In our tests on 74 crystals, 83 quadrupole couplings of various elements lay typically 10% from the measured ones, and within 25% four times in five, though small ones can be far off."}, "notes": ["The gradients are for atoms at rest. Vzz is the tensor's principal value of largest size. A coupling is the size of eQVzz/h, for the isotope's tabulated quadrupole moment Q (Stone, IAEA, INDC(NDS)-0833, 2021). A site's number counts its element's sites in the structure's order.", "Our tests had no ²H, and no ¹⁴N in a molecule. Where water or a CH₃, NH₃ or NH₄ group turns, a measured coupling is an average, and can be far smaller.", "The remaining notes are on the crystal's structure and ground state.", "In a crystal of molecules, the gap in r²SCAN+rVV10 was typically 35 to 45% narrower than by G₀W₀ in our tests."], "caution": "Some of these results are doubtful; see the notes after them.", "structure": {"cell": {"a": 5.963, "b": 10.046, "c": 15.196}, "sites": [["C", "4a", 0.0426, 0.1103, 0.4992], ["C", "4a", 0.1307, 0.5551, 0.0634], ["C", "4a", 0.137, 0.3457, 0.1478], ["C", "4a", 0.1489, 0.3409, 0.2494], ["C", "4a", 0.182, 0.7737, 0.4214], ["C", "4a", 0.1951, 0.9236, 0.4208], ["C", "4a", 0.2122, 0.9965, 0.51], ["H", "4a", 0.0367, 0.6419, 0.9398], ["H", "4a", 0.119, 0.1986, 0.4695], ["H", "4a", 0.1609, 0.9308, 0.5633], ["H", "4a", 0.1175, 0.9698, 0.0217], ["H", "4a", 0.167, 0.0464, 0.8774], ["H", "4a", 0.1914, 0.6597, 0.6225], ["O", "4a", 0.0116, 0.2339, 0.1181], ["O", "4a", 0.1725, 0.4164, 0.5709], ["O", "4a", 0.1846, 0.3055, 0.949], ["N", "4a", 0.0231, 0.4603, 0.1145], ["Cl", "4a", 0.1249, 0.8322, 0.2051], ["Cl", "4a", 0.1926, 0.8019, 0.7803], ["Cl", "4a", 0.2127, 0.514, 0.7866]], "relaxed_in": "r²SCAN+rVV10", "starting_structure": "a measured one from the Crystallography Open Database"}, "values": {"sites": {"C1": {"Vzz_1e21_V_per_m2": 0.98, "asymmetry": 0.74}, "C2": {"Vzz_1e21_V_per_m2": 3.86, "asymmetry": 0.72}, "C3": {"Vzz_1e21_V_per_m2": 3.29, "asymmetry": 0.86}, "C4": {"Vzz_1e21_V_per_m2": -3.0, "asymmetry": 0.06}, "C5": {"Vzz_1e21_V_per_m2": -4.0, "asymmetry": 0.77}, "C6": {"Vzz_1e21_V_per_m2": 2.69, "asymmetry": 0.42}, "C7": {"Vzz_1e21_V_per_m2": 1.92, "asymmetry": 0.79}, "H1": {"Vzz_1e21_V_per_m2": 2.81, "asymmetry": 0.04, "isotope": "2H", "quadrupole_coupling_size_MHz": 0.194, "highest_NQR_line_MHz": 0.147}, "H2": {"Vzz_1e21_V_per_m2": 2.73, "asymmetry": 0.03, "isotope": "2H", "quadrupole_coupling_size_MHz": 0.189, "highest_NQR_line_MHz": 0.143}, "H3": {"Vzz_1e21_V_per_m2": 2.78, "asymmetry": 0.05, "isotope": "2H", "quadrupole_coupling_size_MHz": 0.192, "highest_NQR_line_MHz": 0.146}, "H4": {"Vzz_1e21_V_per_m2": 2.77, "asymmetry": 0.03, "isotope": "2H", "quadrupole_coupling_size_MHz": 0.191, "highest_NQR_line_MHz": 0.145}, "H5": {"Vzz_1e21_V_per_m2": 2.59, "asymmetry": 0.06, "isotope": "2H", "quadrupole_coupling_size_MHz": 0.179, "highest_NQR_line_MHz": 0.137}, "H6": {"Vzz_1e21_V_per_m2": 2.55, "asymmetry": 0.01, "isotope": "2H", "quadrupole_coupling_size_MHz": 0.176, "highest_NQR_line_MHz": 0.132}, "O1": {"Vzz_1e21_V_per_m2": 15.7, "asymmetry": 0.52, "isotope": "17O", "quadrupole_coupling_size_MHz": 9.7, "highest_NQR_line_MHz": 2.78}, "O2": {"Vzz_1e21_V_per_m2": -14.8, "asymmetry": 0.06, "isotope": "17O", "quadrupole_coupling_size_MHz": 9.15, "highest_NQR_line_MHz": 2.74}, "O3": {"Vzz_1e21_V_per_m2": -14.6, "asymmetry": 0.02, "isotope": "17O", "quadrupole_coupling_size_MHz": 9.02, "highest_NQR_line_MHz": 2.7}, "N": {"Vzz_1e21_V_per_m2": -9.52, "asymmetry": 0.22, "isotope": "14N", "quadrupole_coupling_size_MHz": 4.7, "highest_NQR_line_MHz": 3.79}, "Cl1": {"Vzz_1e21_V_per_m2": 39.0, "asymmetry": 0.05, "Vzz_axis": "towards a neighbouring C", "isotope": "35Cl", "quadrupole_coupling_size_MHz": 77.1, "highest_NQR_line_MHz": 38.6}, "Cl2": {"Vzz_1e21_V_per_m2": 38.8, "asymmetry": 0.03, "Vzz_axis": "towards a neighbouring C", "isotope": "35Cl", "quadrupole_coupling_size_MHz": 76.6, "highest_NQR_line_MHz": 38.3}, "Cl3": {"Vzz_1e21_V_per_m2": 39.4, "asymmetry": 0.02, "Vzz_axis": "towards a neighbouring C", "isotope": "35Cl", "quadrupole_coupling_size_MHz": 77.9, "highest_NQR_line_MHz": 38.9}}}, "ground_state": {"method": "r²SCAN+rVV10", "program": "dft", "energy_above_hull_meV_per_atom": 260, "magnetic_order": "none"}, "notes_on_the_results": {"notes": ["By Löwdin's projections, Cl1's p orbital along the axis of Vzz holds 1.23 electrons, and the two across it 1.94 each on average; Cl2's p orbital along the axis of Vzz holds 1.23 electrons, and the two across it 1.94 each on average; Cl3's p orbital along the axis of Vzz holds 1.22 electrons, and the two across it 1.94 each on average. These counts move charge from anions to cations, so they compare only between sites with like neighbours, and to about 0.03 electron. In our tests such counts followed large changes of a gradient, but not always those of about 10%.", "Where the asymmetry is near 1, Vzz's sign and axis say little.", "The remaining notes are on the crystal's structure and ground state.", "Its volume ends 5% smaller than in the measured structure from which it began. The calculation leaves out thermal and zero-point expansion."]}, "run_times": {"this_property": ["r²SCAN+rVV10 single point with electric field gradients (80 atoms, 48 k-points): 66 s on 16 vCPUs (Intel Xeon).", "r²SCAN+rVV10 single point (80 atoms, 48 k-points): 82 s on 16 vCPUs (Intel Xeon).", "Together these used 39 vCPU-minutes."]}}